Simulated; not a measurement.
{"formula": "BaSrAg2Bi2", "space_group": "P-3m1", "property": "orbital make-up of the electronic states", "method": {"name": "r²SCAN+rVV10, with Löwdin's projections of the states", "program": "our DFT code", "known_error": "In our tests on 61 crystals, our DFT code and VASP agreed within 0.05 eV on a centre and 1 point on a share nine times in ten, but another choice of orbitals often changes a share by 10 to 60% of itself, and typically moves a centre by 0.1 eV, or by 0.3 for an early metal's d and 0.7 for a metal's p."}, "notes": ["Our DFT code projects the states on free atoms' orbitals, made orthogonal by Löwdin's method, and our own script averages over energy, so counts and shares are approximate.", "A shell's centre is the mean energy of the middle 80% of its filled states, over all its element's atoms, and its marks are the means around their 10% and 90% points. Its count includes its share of the bonds, so a formally empty shell has one too.", "Energies are from the Fermi level, and states are counted down to −12 eV, or −17 for Ba 5p, Bi 6s and Bi 6p. A shell may have gaps between its marks, so its centre is a mean and needn't be a level. Weight in a distant band can pull a mark far out, and the centre too.", "Densities of states are of both spins, and are converged to about 5%, except beside narrow peaks and in dips. Those at the Fermi level are averaged over about 0.1 eV, so beside a steep edge they take in its tail.", "The rest of the states lies in shells that aren't named, such as most elements' outer s, or in no orbital, as between the atoms. Most metals' empty p shells aren't projected on, so their neighbours' counts and shares take in part of that weight.", "The empty d shells of Ba and Sr are projected on for the shares, and not for the counts.", "The d shells of Ba and Sr are wide enough to take in part of the neighbours' states, so their weight at the Fermi level can be too high.", "These states are calculated without spin–orbit coupling, which would split Ba 5p and Bi 6p."], "caution": "The crystal's structure or ground state is in some doubt; see the notes after the results.", "structure": {"cell": {"a": 4.919, "c": 8.874}, "sites": [["Ba", "1a", 0, 0, 0], ["Sr", "1b", 0, 0, 0.5], ["Ag", "2d", "1/3", "2/3", 0.2754], ["Bi", "2d", "1/3", "2/3", 0.7428]], "relaxed_in": "r²SCAN+rVV10", "starting_structure": "a calculated one from the Open Quantum Materials Database"}, "values": {"filled_shells": {"Ba 5p": {"electrons_per_atom": 6.0, "centre_eV": -14.35, "lower_mark_eV": -14.5, "upper_mark_eV": -14.0}, "Ag 4d": {"electrons_per_atom": 9.9, "centre_eV": -5.28, "lower_mark_eV": -5.7, "upper_mark_eV": -4.7}, "Bi 6s": {"electrons_per_atom": 1.8, "centre_eV": -11.19, "lower_mark_eV": -11.4, "upper_mark_eV": -8.7}, "Bi 6p": {"electrons_per_atom": 4.6, "centre_eV": -2.41, "lower_mark_eV": -5.1, "upper_mark_eV": -1.2}}, "states_at_the_fermi_level_per_eV_per_atom": 0.006, "mean_states_per_eV_per_atom_in_ranges_from_the_fermi_level": {"−1.5 to 0 eV": 0.31, "−0.3 to 0 eV": 0.012, "0 to 0.3 eV": 0.023, "0 to 1.5 eV": 0.46}, "shares_at_the_fermi_level_percent": {"Bi 6p": 61, "Ag 4d": 9, "Ba 5d": 6, "Sr 4d": 4, "Bi 6s": 4, "the rest": 16}, "states_at_the_fermi_level_per_eV_per_atom_of_its_element": {"Ba 5d": 0.002, "Sr 4d": 0.001, "Ag 4d": 0.001, "Bi 6s": 0.001, "Bi 6p": 0.01}}, "ground_state": {"method": "r²SCAN+rVV10", "program": "our DFT code", "energy_above_hull_meV_per_atom": 0, "magnetic_order": "none"}, "notes_on_the_results": {"notes": ["Within 1.5 eV of the Fermi level the density of states, per eV and atom and averaged over about 0.1 eV, is highest (1.04) at −1.35 eV. It stays above half of that from −2.53 to −1.12 eV, which reaches beyond those 1.5 eV. Within 1.5 eV of the Fermi level it is lowest (0.003) at +0.05 eV.", "The remaining notes are on the crystal's structure and ground state.", "The crystal's relaxation began in space group P3m1 with 6 atoms in the primitive cell, and ended within 0.03 Å of the higher symmetry of space group P-3m1.", "The ground state's bands, in r²SCAN+rVV10, touch or overlap only slightly, and that functional can close a real gap."]}, "run_times": {"this_property": ["Our DFT code, r²SCAN+rVV10 single point with density of states, 2 runs (6 atoms, 256 k-points, 2,048-point k-mesh for the density of states): 26 to 28 s each on 16 vCPUs (AMD EPYC).", "Of these, the runs added for the analysis of the shells (methods run: r²SCAN+rVV10) used 7.5 vCPU-minutes.", "Of these, the runs added for the analysis of the Fermi level (methods run: r²SCAN+rVV10) used 6.9 vCPU-minutes.", "A calculation may also rest on runs that weren't added for it."]}}